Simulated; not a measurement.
{"formula": "Mn3Ta2O8", "space_group": "I4_1/a", "property": "a calculation that gave no result", "of": {"calculation": "magnetocrystalline anisotropy", "settings": {"functional": "r2SCAN", "self-consistent": false}}, "method": {"name": "magnetocrystalline anisotropy, for the crystal as relaxed in r²SCAN+U (U = 1.7 eV on Mn)", "program": "dft"}, "notes": ["The remaining notes are on the crystal's structure and ground state.", "A real form can lie above another if it is made at high pressure or temperature. DFT can also misrank two forms, as r²SCAN puts rutile above anatase, and hcp Co above bcc.", "In our tests on oxides of divalent Mn or Ni, the gap in r²SCAN with a U was mostly too narrow, by up to 1.8 eV.", "r²SCAN+U can choose the wrong magnetic order, or give one to a crystal that really has none."], "caution": "The crystal's structure or ground state is in some doubt; see the notes after the results.", "structure": {"origin_choice": 2, "cell": {"a": 11.274, "c": 9.83}, "sites": [["Mn", "4a", 0, 0.25, 0.125], ["Mn", "4b", 0, 0.25, 0.625], ["Mn", "16f", 0.1156, 0.0443, 0.4065], ["Ta", "16f", 0.0762, 0.0549, 0.8705], ["O", "16f", 0.0374, 0.3968, 0.0194], ["O", "16f", 0.0504, 0.3785, 0.466], ["O", "16f", 0.062, 0.4472, 0.7534], ["O", "16f", 0.1777, 0.4609, 0.2454]], "relaxed_in": "r²SCAN+U (U = 1.7 eV on Mn)", "starting_structure": "a measured one from the Crystallography Open Database"}, "ground_state": {"method": "r²SCAN+U", "program": "dft", "energy_above_hull_meV_per_atom": 24, "magnetic_order": "antiferromagnetic"}, "notes_on_the_results": {"notes": ["The anisotropy is not settled, since the spins' response to spin–orbit coupling comes out unstable. An unstable response may be the method's fault, or the calculated collinear order may be no minimum.", "The remaining notes are on the crystal's structure and ground state.", "Another structure of this formula, one built by analogy with a form of Zn₂MnTa₂O₈, in space group C2/c, lies 19 meV per atom below the crystal."]}, "run_times": {"this_calculation": ["r²SCAN single point with force-theorem magnetic anisotropy, stopped by an error, 3 runs (52 atoms, 3×3×3 k-mesh, spin-polarised): 2.8 to 5.8 min each on 16 vCPUs (AMD EPYC), summing to 12 min."]}}